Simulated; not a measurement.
{"formula": "TaNiTe2", "space_group": "P3m1", "property": "relaxed structure and formation energy", "method": {"name": "r²SCAN+rVV10", "program": "dft", "known_error": "On layered crystals in our tests, it missed measured formation enthalpies by 0.08 eV per atom and volumes by 1.9% on average. Its competing phases and elements may have used any of our builds. Put on one zero, their energies agreed within 0.13 meV per atom in nine of ten, but about one magnetic run in fifty ended in another state."}, "notes": ["A learned potential took the relaxation's first steps, and DFT finished it. No distortion of lower symmetry was looked for, except any that an order of spins or orbitals brings, so the crystal may be unstable against one.", "The values with spin–orbit coupling rest on a further run, with no atom moved and the spins started along c. All the others leave it out.", "The hull is built from a list of measured and predicted phases of these elements, in the same method. Most of those were relaxed by a learned potential and then loosely by DFT, which in a few left the potential's cell as it was.", "In our tests the cohesive energies of 22 transition metals missed by 0.4 eV per atom on average, and a compound carries its elements' errors in proportion.", "The states at the Fermi level are averaged over about 0.1 eV.", "A label such as Te1 counts that element's sites, in the structure's order.", "The formation energy is relative to ferromagnetic fcc Ni, bcc Ta and trigonal Te."], "caution": "Some of these results are doubtful; see the notes after them.", "values": {"formation_energy_eV_per_atom": -0.365, "energy_above_hull_meV_per_atom": 51, "cohesive_energy_eV_per_atom": 4.93, "band_gap_eV": 0.0, "states_at_fermi_level_per_eV_per_atom": 0.5, "unenhanced_sommerfeld_coefficient_mJ_per_K2_per_mol_of_atoms": 1.18, "density_g_per_cm3": 8.59, "volume_Å3_per_atom": 23.92, "magnetic_order": "ferromagnetic", "kind_of_order_is_decided_in_this_method": false, "net_moment_μB_per_formula_unit": 0.63, "formation_energy_with_spin_orbit_eV_per_atom": -0.357, "band_gap_with_spin_orbit_eV": 0.0, "states_at_fermi_level_with_spin_orbit_per_eV_per_atom": 0.53, "dimensions_of_bonding": 2, "is_polar": true, "nearest_neighbours_Å": {"Ni–Ta": 2.49, "Ni–Te": 2.54}, "neighbours": {"Ni": "3 Ta at 2.49 Å and 4 Te (3 at 2.54 and 1 at 2.65 Å) [NiTe₄ tetrahedron, angles 103 to 115°]", "Ta": "3 Ni at 2.49 Å and 6 Te (3 at 2.85 and 3 at 3.07 Å)", "Te1": "1 Ni at 2.65 Å and 3 Ta at 2.85 Å", "Te2": "3 Ni at 2.54 Å and 3 Ta at 3.07 Å"}, "shortest_distances_of_other_pairs_Å": {"Ni–Ni": 3.98, "Ta–Ta": 3.98}, "lowest_mixture_of_other_formulas": [{"formula": "Ta2Ni3Te5", "space_group": "Pnma", "share_of_atoms": 0.714, "formation_energy_eV_per_atom": -0.415, "structure_is_from": "the Materials Project"}, {"formula": "Ta2Te3", "space_group": "C2/m", "share_of_atoms": 0.238, "formation_energy_eV_per_atom": -0.417, "structure_is_from": "the Materials Project"}, {"formula": "TaNi3", "space_group": "I4/mmm", "share_of_atoms": 0.048, "formation_energy_eV_per_atom": -0.346, "structure_is_from": "the Materials Project"}], "energy_above_that_mixture_meV_per_atom": 47}, "structure": {"cell": {"a": 3.975, "c": 6.99}, "sites": [["Ni", "1a", 0, 0, 0], ["Ta", "1b", "1/3", "2/3", 0.1363], ["Te", "1a", 0, 0, 0.3787], ["Te", "1c", "2/3", "1/3", 0.8451]], "relaxed_in": "r²SCAN+rVV10", "before_relaxation": {"source": "a calculated one from the Alexandria database", "space_group": "P3m1", "cell": {"a": 4.015, "c": 7.336}, "sites": [["Ni", "1a", 0, 0, 0], ["Ta", "1b", "1/3", "2/3", 0.1307], ["Te", "1a", 0, 0, 0.3637], ["Te", "1c", "2/3", "1/3", 0.8515]]}}, "notes_on_the_results": {"notes": ["Through its 4 Te, Ni shares faces with 3 Ta, and corners with 6 Ni (Ni–Te–Ni 103°) and 3 Ta. Through its 6 Te, Ta shares faces with 3 Ni, edges with 6 Ta, and corners with 3 Ni.", "The strongest bonds, judged by their lengths, form layers, and the shortest contact between those is Te–Te at 3.99 Å.", "The crystal lies 51 meV per atom above another structure of this formula, one from the Materials Project in space group Pmna. That structure has a formation energy of −0.417 eV per atom and 22.7 Å³ per atom, and is listed with 16 atoms in its primitive cell. On its own mesh of k-points, that structure's gap is zero in r²SCAN+rVV10. The Materials Project or the COD lists a sample in that space group.", "The magnetic order is undecided, since the lowest states are too close to rank with confidence. DFT often gives a metal weak moments that the real one lacks, so this one's may not be real."]}, "run_times": {"relaxation_and_ground_state": ["The learned potential PET-OMat, first guess at the structure, which DFT may not use (4 atoms): 11 s on 4 vCPUs (AMD EPYC).", "r²SCAN+rVV10 single point, 4 runs: from 9 s (4 atoms, 576 k-points, light settings) to 29 s (8 atoms, 288 k-points, spin-polarised, light settings) on 4 vCPUs (Intel Xeon), summing to 65 s.", "r²SCAN+rVV10 single point, 3 runs (spin-polarised, light settings): from 26 s (8 atoms, 288 k-points) to 80 s (16 atoms, 144 k-points) on 16 vCPUs (Intel Xeon), summing to 2.2 min.", "r²SCAN+rVV10 relaxation, 3 runs (spin-polarised): from 17 s (4 atoms, 450 k-points, 7 steps) to 85 s (8 atoms, 1,445 k-points, 6 steps) on 16 vCPUs (Intel Xeon), summing to 2.7 min.", "r²SCAN+rVV10 single point with band energies, 2 runs (4 atoms, 2,890 k-points, spin-polarised): 22 s (bands at 19 k-points) and 28 s (bands at 320 k-points) on 16 vCPUs (Intel Xeon).", "r²SCAN+rVV10 single point with density of states (4 atoms, 1,944 k-points, spin-polarised): 31 s on 16 vCPUs (Intel Xeon).", "r²SCAN+rVV10+SOC single point with density of states (4 atoms, 1,944 k-points): 98 s on 16 vCPUs (Intel Xeon).", "Together these used 2.2 vCPU-hours."]}}